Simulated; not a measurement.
{"formula": "PrRh2Ge2", "space_group": "I4/mmm", "property": "surface energy and work function", "of": {"face": "(1 0 1)", "termination": "half a plane of Pr, with Rh at 0.97 Å beneath it as cut"}, "method": {"name": "r²SCAN on a slab", "program": "our DFT code", "known_error": "In our r²SCAN tests, work functions were 0.2 eV too low on average and up to 0.7 (37 faces of 16 crystals), and five elements' mean surface energies within 21% of measurement; compounds' are untested."}, "notes": ["The surface stress is rough: in our test on one face of a metal, it went from 0.8 to 1.9 N/m with the mesh and the thickness.", "The cut leaves half of one plane on each side, and a face that ends in a whole plane can have very different values.", "The cut breaks 17.0 Pr–Ge (3.23 Å), 17.0 Pr–Rh (3.36 Å), 8.5 Rh–Ge (2.46 Å) and 8.5 Rh–Rh (2.94 Å) bonds per nm², for the two new faces together.", "The slab is bare and stoichiometric. A learned potential (PET-OMat) chose its cut and starting positions, from which r²SCAN relaxed it. A reconstruction may have been missed, and no other thickness was tried.", "The remaining notes are on the crystal's structure and ground state.", "Pr is calculated as trivalent, with its 4f electrons held in the core, so their moment and levels are left out. Its PAW file is pslibrary's, regenerated with an added f projector that was set by agreement with VASP."], "caution": "The crystal's structure or ground state is in some doubt; see the notes after the results.", "values": {"surface_energy_J_per_m2": 1.59, "work_function_eV": 3.29, "tensile_surface_stress_averaged_over_directions_N_per_m": 0.4, "outer_atoms_move_out_from_slab_middle_A": {"Pr": -0.23}}, "structure": {"cell": {"a": 4.165, "c": 10.539}, "sites": [["Pr", "2a", 0, 0, 0], ["Rh", "4d", 0, 0.5, 0.25], ["Ge", "4e", 0, 0, 0.3739]], "relaxed_in": "r²SCAN", "starting_structure": "a measured one from the Crystallography Open Database", "slab": {"atoms": 40, "thickness_A": 15.5, "surface_cell": {"a": 4.16, "b": 11.33, "gamma": 90.0}}}, "ground_state": {"method": "r²SCAN", "program": "our DFT code", "energy_above_hull_meV_per_atom": 0, "magnetic_order_without_4f_moments": "none"}, "notes_on_the_results": {"notes": ["Another cut of this face gives 1.61 J/m², as the mean of its two sides.", "The remaining notes are on the crystal's structure and ground state.", "Learned potentials relaxed some other structures of this formula and put them higher, and DFT didn't calculate them, so one may still be lower."]}, "run_times": {"this_property": ["The learned potential PET-OMat, first guess at the structure, which DFT may not use (5 atoms): 7 s on 4 vCPUs (AMD EPYC).", "The learned potential PET-OMat, screening and relaxations of candidate slabs, 3 runs (at most 112 atoms): from 27 s (1 face) to 2.2 min (13 faces) on 16 vCPUs (AMD EPYC), summing to 3.2 min.", "Our DFT code, r²SCAN relaxation in a fixed cell, 5 runs (cell with vacuum): from 17 s (15 atoms, 81 k-points, 5 steps) to 93 s (40 atoms, 36 k-points, 6 steps) on 16 vCPUs (AMD EPYC), summing to 4.5 min.", "Our DFT code, r²SCAN single point, 4 runs: from 17 s (5 atoms, 13×13×13 k-mesh) to 67 s (5 atoms, 2,275 k-points) on 4 vCPUs (AMD EPYC), summing to 3.1 min.", "Our DFT code, r²SCAN single point, 6 runs: from 23 s (10 atoms, 1,300 k-points) to 67 s (40 atoms, 65 k-points, cell with vacuum) on 16 vCPUs (AMD EPYC), summing to 4.6 min.", "Together these used 3.5 vCPU-hours.", "These runs were for 5 cuts of its faces together."]}}